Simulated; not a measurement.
{"formula": "Fe2MoO4", "space_group": "C2/m", "property": "effective masses", "method": {"name": "r²SCAN+U without spin–orbit coupling or phonons, as the bare bands' conductivity masses, averaged over each edge's carriers at 300 K", "program": "The DFT code and BoltzTraP2 26.3.1"}, "notes": ["A carrier's mass is the harmonic mean over directions.", "The distance to the next band is the least at one k-point, among the states within 0.1 eV of the edge.", "A density-of-states mass is that of one band with both spins which would hold as many carriers.", "The moments are held in their order, which a real crystal may have lost at 300 K. Another order, even of nearly the same energy, can halve or double a heavy mass.", "These masses can depend strongly on the U, and with the same U two codes differed by a quarter in one of our tests. Real carriers in such a crystal may hop as small polarons, which are left out.", "Coordinates of k are in the reciprocal axes of the conventional cell.", "The remaining notes are on the crystal's structure and ground state.", "The gap in r²SCAN+U may be too narrow, but a U on Mo or W can also open a gap in a crystal that is really a metal.", "r²SCAN+U can choose the wrong magnetic order, or give one to a crystal that really has none.", "With a U, an order of the d orbitals can distort a crystal far more than it really does."], "caution": "Some of these results are doubtful; see the notes after them.", "structure": {"cell": {"a": 10.593, "b": 6.087, "c": 6.045, "beta": 124.78}, "sites": [["Fe", "4e", 0.25, 0.25, 0], ["Fe", "4i", 0.3687, 0, 0.6228], ["Mo", "2a", 0, 0, 0], ["Mo", "2c", 0, 0, 0.5], ["O", "4i", 0.2423, 0, 0.246], ["O", "4i", 0.2463, 0, 0.7636], ["O", "8j", 0.0004, 0.2471, 0.7531]], "relaxed_in": "r²SCAN+U (U = 2.5 eV on Fe and 2.7 eV on Mo)", "starting_structure": "a calculated one from the Materials Project"}, "values": {"electron_mass_mₑ": 7.5, "electron_masses_by_direction_mₑ": {"at 8° from [10−1]": 5.6, "along b": 7.4, "at 28° from [101]": 12}, "electron_density_of_states_mass_mₑ": 7.5, "effective_density_of_conduction_states_at_300_K_per_cm3": 5.1e+20, "conduction_bottom_at": "near k = (0.69, 0, 0.26)", "distance_to_the_next_conduction_band_of_its_spin_eV": 0.0, "distance_to_the_conduction_bottom_of_the_other_spin_eV": 1.31, "hole_mass_mₑ": 5.8, "hole_masses_by_direction_mₑ": {"at 5° from the normal to the bc plane": 3.4, "along b": 8.4, "at 5° from c": 9.7}, "hole_density_of_states_mass_mₑ": 6.9, "effective_density_of_valence_states_at_300_K_per_cm3": 4.6e+20, "valence_top_at": "zone-boundary point k = (0.5, 0.5, −0.5)", "distance_to_the_next_valence_band_of_its_spin_eV": 0.03, "distance_to_the_valence_top_of_the_other_spin_eV": 0.22}, "ground_state": {"method": "r²SCAN+U", "program": "dft", "energy_above_hull_meV_per_atom": 0, "magnetic_order": "ferrimagnetic", "kind_of_order_is_decided_in_this_method": false}, "notes_on_the_results": {"notes": ["HSE06 puts the conduction bottom at zone-boundary point k = (0, 0, 0.5), so the electrons' masses may differ from these.", "HSE06 puts the valence top at zone-boundary point k = (0, 0, 0.5), so the holes' masses may differ from these.", "The remaining notes are on the crystal's structure and ground state.", "The crystal's relaxation began in space group Imma with 14 atoms in the primitive cell, and didn't keep that symmetry.", "The magnetic order is undecided, since the runs disagree on how the lowest states rank.", "A U works against bonds between atoms of Mo or W, and favours moments in their place. In this crystal, atoms of Mo or W have moments, and their polyhedra share edges or faces. Not all such neighbours really bond. But if these do, their moments, their couplings and the gap may be false, and a form with shorter bonds may be more stable. An oxide may also seem much more stable than it is: of 36 with such moments, the U lowered the energy above the hull in 28, and by over 100 meV per atom in 11."], "on_the_method": {"known_error": "We have no test on magnets or on bands as narrow as its electrons' and holes', whose masses depend strongly on the functional and the U, and whose real carriers often hop as small polarons."}}, "run_times": {"this_property": ["r²SCAN+U single point with band energies, 6 runs (14 atoms, 6×6×6 k-mesh, spin-polarised): from 14 s (bands at 1 k-point) to 39 s (bands at 286 k-points) on 16 vCPUs (AMD EPYC), summing to 2.8 min.", "BoltzTraP2, band interpolation and Boltzmann transport (14 atoms, 10 bands, 608 irreducible k-points): 13 s on 4 vCPUs (AMD EPYC).", "Together these used 45 vCPU-minutes."]}}